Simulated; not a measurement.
{"formula": "C26H29HgNO3", "space_group": "P1", "property": "electric field gradients and quadrupole couplings", "method": {"name": "r²SCAN+rVV10", "program": "dft", "known_error": "These runs use's own PAW data, which differ from the ground state's."}, "notes": ["The gradients are for atoms at rest. Vzz is the tensor's principal value of largest size. A coupling is the size of eQVzz/h, for the isotope's tabulated quadrupole moment Q (Stone, IAEA, INDC(NDS)-0833, 2021). A site's number counts its element's sites in the structure's order.", "Spin–orbit coupling is left out, which can move the gradients at and beside Hg. In our tests it moved some heavy elements' by next to nothing, and Bi's in Bi₂Se₃ by over half.", "We haven't compared a gradient at Hg with measurement, so the known error doesn't cover it.", "Our tests had no ²H, and no ¹⁴N in a molecule. Where water or a CH₃, NH₃ or NH₄ group turns, a measured coupling is an average, and can be far smaller.", "The remaining notes are on the crystal's structure and ground state.", "In a crystal of molecules, the gap in r²SCAN+rVV10 was typically 35 to 45% narrower than by G₀W₀ in our tests."], "caution": "Some of these results are doubtful; see the notes after them.", "structure": {"cell": {"a": 5.103, "b": 10.106, "c": 11.086, "alpha": 71.73, "beta": 85.44, "gamma": 79.93}, "sites": [["N", "1a", -0.003, 0.0032, 0.0033], ["H", "1a", 0.0481, 0.6571, 0.8422], ["H", "1a", 0.0054, 0.21, 0.0161], ["H", "1a", 0.0288, 0.5916, 0.4095], ["H", "1a", 0.1201, 0.2348, 0.8214], ["H", "1a", 0.2, 0.8526, 0.8369], ["H", "1a", 0.1676, 0.5071, 0.7275], ["H", "1a", 0.2099, 0.4527, 0.588], ["H", "1a", 0.2719, 0.1827, 0.3525], ["H", "1a", 0.241, 0.3298, 0.1343], ["H", "1a", 0.3118, 0.3545, 0.9055], ["H", "1a", 0.3443, 0.0956, 0.7881], ["H", "1a", 0.3494, 0.8657, -0.0056], ["H", "1a", 0.4005, 0.0188, 0.0262], ["H", "1a", 0.4005, 0.0884, 0.5779], ["H", "1a", 0.453, 0.4723, 0.2296], ["H", "1a", 0.5464, 0.9793, 0.225], ["H", "1a", 0.5753, 0.5347, 0.7699], ["H", "1a", 0.5671, 0.4259, 0.4567], ["H", "1a", 0.6388, 0.0603, 0.3905], ["H", "1a", 0.6876, 0.1589, 0.0287], ["H", "1a", 0.6927, 0.3298, 0.6823], ["H", "1a", 0.7733, 0.7339, 0.7406], ["H", "1a", 0.752, 0.0911, 0.8513], ["H", "1a", 0.8718, 0.9568, 0.5079], ["H", "1a", 0.8969, 0.9331, 0.3549], ["H", "1a", 0.8583, 0.3529, 0.2912], ["H", "1a", 0.9107, 0.0838, 0.1559], ["H", "1a", 0.971, 0.9481, 0.7167], ["H", "1a", 0.9397, 0.5853, 0.6016], ["Hg", "1a", 0.8737, 0.6819, 0.1392], ["C", "1a", 0.0564, 0.2026, 0.6458], ["C", "1a", 0.123, 0.7503, 0.2389], ["C", "1a", 0.1361, 0.1467, 0.7823], ["C", "1a", 0.1456, 0.2154, 0.4249], ["C", "1a", 0.1425, 0.6769, 0.3687], ["C", "1a", 0.1479, 0.542, 0.625], ["C", "1a", 0.217, 0.1619, 0.5515], ["C", "1a", 0.2662, 0.9393, 0.0468], ["C", "1a", 0.27, 0.8602, 0.1875], ["C", "1a", 0.2991, 0.7117, 0.4477], ["C", "1a", 0.3653, 0.4038, 0.0758], ["C", "1a", 0.4032, 0.4186, 0.9471], ["C", "1a", 0.4313, 0.8947, 0.2665], ["C", "1a", 0.4484, 0.822, 0.3958], ["C", "1a", 0.4869, 0.4848, 0.1289], ["C", "1a", 0.5539, 0.5174, 0.8717], ["C", "1a", 0.6475, 0.5814, 0.0559], ["C", "1a", 0.6739, 0.5991, 0.9251], ["C", "1a", 0.7591, 0.9564, 0.4287], ["C", "1a", 0.7489, 0.3511, 0.4833], ["C", "1a", 0.8361, 0.7037, 0.8395], ["C", "1a", 0.8196, 0.2966, 0.6101], ["C", "1a", 0.8958, 0.1197, 0.0526], ["C", "1a", 0.9125, 0.3107, 0.3902], ["C", "1a", 0.9604, 0.0406, 0.8665], ["C", "1a", 0.9973, 0.9125, 0.82], ["O", "1a", 0.3142, 0.6469, 0.5755], ["O", "1a", 0.5969, 0.8496, 0.479], ["O", "1a", 0.8073, 0.8253, 0.8809]], "relaxed_in": "r²SCAN+rVV10", "starting_structure": "a measured one from the Crystallography Open Database"}, "values": {"sites": {"N": {"Vzz_1e21_V_per_m2": -11.6, "asymmetry": 0.03, "isotope": "14N", "quadrupole_coupling_size_MHz": 5.73, "highest_NQR_line_MHz": 4.35}, "H1": {"Vzz_1e21_V_per_m2": 2.43, "asymmetry": 0.09, "isotope": "2H", "quadrupole_coupling_size_MHz": 0.168, "highest_NQR_line_MHz": 0.13}, "H2": {"Vzz_1e21_V_per_m2": 2.51, "asymmetry": 0.06, "isotope": "2H", "quadrupole_coupling_size_MHz": 0.174, "highest_NQR_line_MHz": 0.133}, "H3": {"Vzz_1e21_V_per_m2": 2.77, "asymmetry": 0.11, "isotope": "2H", "quadrupole_coupling_size_MHz": 0.191, "highest_NQR_line_MHz": 0.149}, "H4": {"Vzz_1e21_V_per_m2": 2.67, "asymmetry": 0.02, "isotope": "2H", "quadrupole_coupling_size_MHz": 0.184, "highest_NQR_line_MHz": 0.139}, "H5": {"Vzz_1e21_V_per_m2": 2.44, "asymmetry": 0.08, "isotope": "2H", "quadrupole_coupling_size_MHz": 0.169, "highest_NQR_line_MHz": 0.13}, "H6": {"Vzz_1e21_V_per_m2": 2.7, "asymmetry": 0.08, "isotope": "2H", "quadrupole_coupling_size_MHz": 0.187, "highest_NQR_line_MHz": 0.144}, "H7": {"Vzz_1e21_V_per_m2": 2.57, "asymmetry": 0.08, "isotope": "2H", "quadrupole_coupling_size_MHz": 0.177, "highest_NQR_line_MHz": 0.137}, "H8": {"Vzz_1e21_V_per_m2": 2.79, "asymmetry": 0.08, "isotope": "2H", "quadrupole_coupling_size_MHz": 0.192, "highest_NQR_line_MHz": 0.148}, "H9": {"Vzz_1e21_V_per_m2": 2.79, "asymmetry": 0.07, "isotope": "2H", "quadrupole_coupling_size_MHz": 0.193, "highest_NQR_line_MHz": 0.148}, "H10": {"Vzz_1e21_V_per_m2": 2.81, "asymmetry": 0.07, "isotope": "2H", "quadrupole_coupling_size_MHz": 0.194, "highest_NQR_line_MHz": 0.149}, "H11": {"Vzz_1e21_V_per_m2": 2.61, "asymmetry": 0.02, "isotope": "2H", "quadrupole_coupling_size_MHz": 0.18, "highest_NQR_line_MHz": 0.136}, "H12": {"Vzz_1e21_V_per_m2": 2.57, "asymmetry": 0.06, "isotope": "2H", "quadrupole_coupling_size_MHz": 0.178, "highest_NQR_line_MHz": 0.136}, "H13": {"Vzz_1e21_V_per_m2": 2.48, "asymmetry": 0.05, "isotope": "2H", "quadrupole_coupling_size_MHz": 0.171, "highest_NQR_line_MHz": 0.131}, "H14": {"Vzz_1e21_V_per_m2": 2.76, "asymmetry": 0.08, "isotope": "2H", "quadrupole_coupling_size_MHz": 0.19, "highest_NQR_line_MHz": 0.147}, "H15": {"Vzz_1e21_V_per_m2": 2.75, "asymmetry": 0.06, "isotope": "2H", "quadrupole_coupling_size_MHz": 0.19, "highest_NQR_line_MHz": 0.145}, "H16": {"Vzz_1e21_V_per_m2": 2.8, "asymmetry": 0.1, "isotope": "2H", "quadrupole_coupling_size_MHz": 0.194, "highest_NQR_line_MHz": 0.15}, "H17": {"Vzz_1e21_V_per_m2": 2.7, "asymmetry": 0.08, "isotope": "2H", "quadrupole_coupling_size_MHz": 0.187, "highest_NQR_line_MHz": 0.144}, "H18": {"Vzz_1e21_V_per_m2": 2.74, "asymmetry": 0.07, "isotope": "2H", "quadrupole_coupling_size_MHz": 0.19, "highest_NQR_line_MHz": 0.146}, "H19": {"Vzz_1e21_V_per_m2": 2.62, "asymmetry": 0.08, "isotope": "2H", "quadrupole_coupling_size_MHz": 0.181, "highest_NQR_line_MHz": 0.14}, "H20": {"Vzz_1e21_V_per_m2": 2.68, "asymmetry": 0.06, "isotope": "2H", "quadrupole_coupling_size_MHz": 0.185, "highest_NQR_line_MHz": 0.141}, "H21": {"Vzz_1e21_V_per_m2": 2.75, "asymmetry": 0.07, "isotope": "2H", "quadrupole_coupling_size_MHz": 0.19, "highest_NQR_line_MHz": 0.146}, "H22": {"Vzz_1e21_V_per_m2": 2.45, "asymmetry": 0.09, "isotope": "2H", "quadrupole_coupling_size_MHz": 0.169, "highest_NQR_line_MHz": 0.131}, "H23": {"Vzz_1e21_V_per_m2": 2.53, "asymmetry": 0.05, "isotope": "2H", "quadrupole_coupling_size_MHz": 0.175, "highest_NQR_line_MHz": 0.133}, "H24": {"Vzz_1e21_V_per_m2": 2.68, "asymmetry": 0.09, "isotope": "2H", "quadrupole_coupling_size_MHz": 0.185, "highest_NQR_line_MHz": 0.143}, "H25": {"Vzz_1e21_V_per_m2": 2.56, "asymmetry": 0.07, "isotope": "2H", "quadrupole_coupling_size_MHz": 0.177, "highest_NQR_line_MHz": 0.136}, "H26": {"Vzz_1e21_V_per_m2": 2.74, "asymmetry": 0.07, "isotope": "2H", "quadrupole_coupling_size_MHz": 0.19, "highest_NQR_line_MHz": 0.146}, "H27": {"Vzz_1e21_V_per_m2": 2.66, "asymmetry": 0.05, "isotope": "2H", "quadrupole_coupling_size_MHz": 0.184, "highest_NQR_line_MHz": 0.14}, "H28": {"Vzz_1e21_V_per_m2": 2.5, "asymmetry": 0.08, "isotope": "2H", "quadrupole_coupling_size_MHz": 0.173, "highest_NQR_line_MHz": 0.133}, "H29": {"Vzz_1e21_V_per_m2": 2.52, "asymmetry": 0.08, "isotope": "2H", "quadrupole_coupling_size_MHz": 0.174, "highest_NQR_line_MHz": 0.134}, "Hg": {"Vzz_1e21_V_per_m2": -120, "asymmetry": 0.07, "Vzz_axis": "towards a neighbouring C", "isotope": "201Hg", "quadrupole_coupling_size_MHz": 1124, "highest_NQR_line_MHz": 562}, "C1": {"Vzz_1e21_V_per_m2": 3.04, "asymmetry": 0.33}, "C2": {"Vzz_1e21_V_per_m2": 2.93, "asymmetry": 0.08}, "C3": {"Vzz_1e21_V_per_m2": -0.51, "asymmetry": 0.89}, "C4": {"Vzz_1e21_V_per_m2": 3.19, "asymmetry": 0.2}, "C5": {"Vzz_1e21_V_per_m2": 2.21, "asymmetry": 0.33}, "C6": {"Vzz_1e21_V_per_m2": 4.31, "asymmetry": 0.07}, "C7": {"Vzz_1e21_V_per_m2": 2.95, "asymmetry": 0.2}, "C8": {"Vzz_1e21_V_per_m2": 2.08, "asymmetry": 0.54}, "C9": {"Vzz_1e21_V_per_m2": 2.36, "asymmetry": 0.44}, "C10": {"Vzz_1e21_V_per_m2": -3.19, "asymmetry": 0.44}, "C11": {"Vzz_1e21_V_per_m2": 3.0, "asymmetry": 0.26}, "C12": {"Vzz_1e21_V_per_m2": 2.89, "asymmetry": 0.31}, "C13": {"Vzz_1e21_V_per_m2": 2.04, "asymmetry": 0.21}, "C14": {"Vzz_1e21_V_per_m2": -3.09, "asymmetry": 0.39}, "C15": {"Vzz_1e21_V_per_m2": 3.21, "asymmetry": 0.13}, "C16": {"Vzz_1e21_V_per_m2": 2.96, "asymmetry": 0.19}, "C17": {"Vzz_1e21_V_per_m2": 3.62, "asymmetry": 0.08}, "C18": {"Vzz_1e21_V_per_m2": 2.98, "asymmetry": 0.35}, "C19": {"Vzz_1e21_V_per_m2": 4.42, "asymmetry": 0.1}, "C20": {"Vzz_1e21_V_per_m2": 3.26, "asymmetry": 0.13}, "C21": {"Vzz_1e21_V_per_m2": 3.75, "asymmetry": 0.16}, "C22": {"Vzz_1e21_V_per_m2": 2.73, "asymmetry": 0.28}, "C23": {"Vzz_1e21_V_per_m2": 2.08, "asymmetry": 0.26}, "C24": {"Vzz_1e21_V_per_m2": 3.11, "asymmetry": 0.11}, "C25": {"Vzz_1e21_V_per_m2": 1.76, "asymmetry": 0.46}, "C26": {"Vzz_1e21_V_per_m2": 3.65, "asymmetry": 0.08}, "O1": {"Vzz_1e21_V_per_m2": 17.1, "asymmetry": 0.73, "isotope": "17O", "quadrupole_coupling_size_MHz": 10.6, "highest_NQR_line_MHz": 2.93}, "O2": {"Vzz_1e21_V_per_m2": 17.4, "asymmetry": 0.68, "isotope": "17O", "quadrupole_coupling_size_MHz": 10.8, "highest_NQR_line_MHz": 3.01}, "O3": {"Vzz_1e21_V_per_m2": -18.2, "asymmetry": 0.9, "isotope": "17O", "quadrupole_coupling_size_MHz": 11.3, "highest_NQR_line_MHz": 3.03}}}, "ground_state": {"method": "r²SCAN+rVV10", "program": "dft", "energy_above_hull_meV_per_atom": 208, "magnetic_order": "none"}, "notes_on_the_results": {"notes": ["Where the asymmetry is near 1, Vzz's sign and axis say little.", "The remaining notes are on the crystal's structure and ground state.", "Its volume ends 7% smaller than in the measured structure from which it began. The calculation leaves out thermal and zero-point expansion."]}, "run_times": {"this_property": ["r²SCAN+rVV10 single point with electric field gradients (60 atoms, 84 k-points): 91 s on 4 vCPUs (Intel Xeon)."]}}